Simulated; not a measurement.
{"formula": "ZnSnAs2", "space_group": "I-42d", "property": "relaxed structure and ground state", "method": {"name": "vdW-DF-cx", "program": "VASP 6.6.1", "in_general": "The crystal is relaxed with density functional theory in VASP, a plane-wave PAW code, using vdW-DF-cx, a nonlocal van der Waals functional, with spin. DFT starts from a learned potential's guess (PET-MAD or PET-OMat) where that lies near the starting structure, and from the starting structure too where the guess goes far. A few collinear magnetic orders are tried wherever a moment survives, and the relaxation keeps the starting symmetry unless such an order lowers it. All this is at 0 K, for perfectly ordered crystals, without zero-point energy, spin–orbit coupling or a Hubbard U. VASP gives the energies, forces and stresses, and our own optimiser moves the atoms and the cell, with the stress corrected for the finite cutoff."}, "values": {"volume_Å3_per_atom": 25.19, "density_g_per_cm3": 5.5, "formation_energy_eV_per_atom": -0.139, "band_gap_eV": 0.0, "magnetic_order": "none"}, "structure": {"cell": {"a": 5.853, "c": 11.766}, "sites": [["Zn", "4a", 0, 0, 0], ["Sn", "4b", 0, 0, 0.5], ["As", "8d", 0.2245, 0.25, 0.125]], "relaxed_in": "vdW-DF-cx", "starting_structure": "a measured one from the Crystallography Open Database", "before_relaxation": {"space_group": "I-42d", "cell": {"a": 5.851, "c": 11.702}, "sites": [["Zn", "4a", 0, 0, 0], ["Sn", "4b", 0, 0, 0.5], ["As", "8d", 0.237, 0.25, 0.125]]}}, "measured": ["Measured at an unlisted temperature: a = 5.851 Å and c = 11.702 Å (Pfister, Acta Crystallographica 16, 153, 1963; COD 2310651). The relaxed volume is 0.6% larger. In the measured cell, the relaxed fractional coordinates put every atom within 0.08 Å of its measured place."], "notes_on_the_results": {"notes": ["Relaxed ZnSnAs₂: space group I-42d, 8 atoms in the primitive cell, 25.19 Å³ per atom, 5.50 g/cm³", "Neighbours: Zn has 4 As at 2.46 Å [ZnAs₄ tetrahedron]. Sn has 4 As at 2.63 Å [SnAs₄ tetrahedron]. As has 2 Zn at 2.46 Å and 2 Sn at 2.63 Å.", "Formation energy: −0.139 eV per atom, from hcp Zn (space group P6_3/mmc), white Sn (space group I4_1/amd; vdW-DF-cx puts this form 56 meV per atom lower than grey Sn) and grey As (space group R-3m).", "Magnetism: no moments survive from a start with parallel spins.", "Band gap (vdW-DF-cx): none, or under 0.05 eV, as the valence and conduction bands touch or nearly do. The density of states at the Fermi level, averaged over about 0.1 eV, is under 0.02 per eV per atom."]}, "run_times": {"this_calculation": ["VASP, vdW-DF-cx single point, 2 runs (8 atoms): 57 s (3×3×3 k-mesh, spin-polarised, light settings) and 78 s (245 k-points) on 16 vCPUs (AMD EPYC).", "The learned potential PET-OMat, finite-difference Hessian to precondition DFT's relaxation (8 atoms): 8 s on 4 vCPUs (AMD EPYC).", "VASP, vdW-DF-cx relaxation (8 atoms, 5×5×5 k-mesh, 3 steps): 2.4 min on 16 vCPUs (AMD EPYC).", "VASP, vdW-DF-cx single point with band energies (8 atoms, 245 k-points, bands at 256 k-points): 5.4 min on 16 vCPUs (AMD EPYC).", "Together these used 2.7 vCPU-hours."]}}